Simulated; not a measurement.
{"formula": "RbKZn2P2", "space_group": "P-3m1", "property": "spin–orbit splittings at the band edges", "method": {"name": "r²SCAN with spin–orbit coupling", "program": "dft", "known_error": "In our tests on 11 semiconductors with no atom heavier than tellurium, r²SCAN's split-off energies were typically 5% under the measured ones (in Carrier and Wei, arXiv:cond-mat/0403409), while its gaps are usually too narrow, and its spin splittings have had only one test against measurement (Sakano et al., arXiv:1205.3005)."}, "notes": ["The bands, and so the gap, were made self-consistent with spin–orbit coupling, with no atom moved.", "The crystal has an inversion, which with time reversal keeps every level twofold, so no band's spins are split.", "The remaining notes are on the crystal's structure and ground state.", "The gap in r²SCAN+rVV10 is typically 20 to 30% too narrow, by our tests."], "values": {"r²SCAN_gap_without_the_coupling_eV": 1.24, "r²SCAN_gap_with_the_coupling_eV": 1.22, "valence_top_at": "Γ", "conduction_bottom_at": "M", "valence_spin_splitting_meV": 0, "valence_spin_splitting_coefficient_α_eV_Å": 0, "conduction_spin_splitting_meV": 0, "conduction_spin_splitting_coefficient_α_eV_Å": 0}, "structure": {"cell": {"a": 4.059, "c": 10.381}, "sites": [["Rb", "1a", 0, 0, 0], ["K", "1b", 0, 0, 0.5], ["Zn", "2d", "1/3", "2/3", 0.2593], ["P", "2d", "1/3", "2/3", 0.7413]], "relaxed_in": "r²SCAN+rVV10", "starting_structure": "a calculated one from the Open Quantum Materials Database"}, "ground_state": {"method": "r²SCAN+rVV10", "program": "dft", "energy_above_hull_meV_per_atom": 0, "magnetic_order": "none"}, "notes_on_the_results": {"notes": ["Without the coupling, neither edge is a threefold level that lies clear of the other bands, so no split-off energy is given."]}, "run_times": {"this_property": ["r²SCAN single point, 2 runs (6 atoms): 6 s (72 k-points) and 11 s (243 k-points) on 4 vCPUs (AMD EPYC).", "r²SCAN single point with band energies, 2 runs (6 atoms, 72 k-points): 8 s (bands at 11 k-points) and 11 s (bands at 57 k-points) on 4 vCPUs (Intel Xeon).", "r²SCAN+SOC single point with band energies (6 atoms, 72 k-points, with a search for the band edges over many further k-points): 4 s on 16 vCPUs (AMD EPYC).", "Together these used 3.5 vCPU-minutes."]}}